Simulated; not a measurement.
{"formula": "Rh3Ga2Al2", "space_group": "R-3m", "property": "optical response and colour of a metal", "method": {"name": "r²SCAN", "program": "dft", "known_error": "In our tests on 21 metals, its reflectance near 633 nm missed the measured one by 4 percentage points in the median, but by 19 to 28 in copper, TiN and AuAl₂, and in an earlier test by 38 in VN."}, "notes": ["The spectrum is that of independent particles, without local fields or spin–orbit coupling. The free electrons' damping isn't calculated, but taken as 0.1 eV. The transitions between bands are smeared by 0.1 eV, and their lifetimes, which would smooth peaks and dips, are left out.", "A reflectance is a flat surface's at normal incidence, and the colour is that of its mirror reflection in daylight. They and ε are means over polarisations. The film is free-standing and has that mean ε, and the sunlight is AM1.5G. The sphere is far smaller than the wavelength, and a value for a range is a mean over photon energy.", "The lowest plasmon is taken as the first energy at which ε₁ rises through zero with an ε₂ under 2, or under 5 if that zero is sharp. The strongest peak of energy loss can lie far higher. Over 8 eV ε₁ often grazes zero, so the plasmon can be many eV wide, and another zero could have counted. Its energy hasn't been tested against measurement."], "values": {"unscreened_plasma_energy_of_free_electrons_eV": 5.35, "least_unscreened_plasma_energy_over_polarisations_eV": 4.53, "polarisation_of_plasmon_and_onset": "across c", "lowest_plasmon_eV": 19.41, "interband_onset_eV": null, "reflectance_percent": {"450 nm": 48, "550 nm": 56, "633 nm": 55, "650 nm": 55}, "permittivity_at_633_nm": {"ε1": -3.0, "ε2": 18}, "interband_ε2": {"0.5 eV": 55, "0.75 eV": 34, "1 eV": 20, "1.25 eV": 11, "1.5 eV": 14, "2 eV": 18, "3 eV": 7.1, "5 eV": 7.4}, "plasmonic_quality_−ε1/ε2_at_633_nm": 0.17, "colour_CIELAB": {"L*": 79, "a*": -3, "b*": 8, "C*": 9}, "sunlight_absorbed_by_an_opaque_piece_percent": 40, "daylight_through_a_10_nm_film_percent": 28, "width_of_hyperbolic_range_eV": 0.0, "absorption_of_a_small_sphere_in_water_um2_per_um3": {"400 to 700 nm": 23, "700 to 1350 nm": 7.1}, "mean_interband_ε2_from_800_to_2500_nm": 24}, "structure": {"cell": {"a": 4.183, "c": 20.348}, "sites": [["Rh", "3a", 0, 0, 0], ["Rh", "6c", 0, 0, 0.2525], ["Ga", "6c", 0, 0, 0.1288], ["Al", "6c", 0, 0, 0.3794]], "relaxed_in": "r²SCAN", "starting_structure": "a calculated one from the Alexandria database"}, "ground_state": {"method": "r²SCAN", "program": "dft", "energy_above_hull_meV_per_atom": 87, "magnetic_order": "none"}, "notes_on_the_results": {"notes": ["The free electrons' plasma energy is 5.35 eV (5.7 across c and 4.5 along c). The plasmon is given for light polarised across c, where the crystal conducts best. That polarisation's ε₁ first rises through zero at 1.51 eV, but with an ε₂ of 13 that is too damped to count as a plasmon. The lowest zero that is sharp, or has little loss, is the plasmon at 19.41 eV.", "Up to 8 eV, the mean ε₂ of the transitions between bands has a local peak of 22 at 1.7 eV. For light polarised across c, the ε₂ of the transitions between bands is already over 1 at 0.3 eV, the lowest energy that is looked at, so no onset is given. A clear window, in which it stays under 1 just above the plasmon, is looked for only where the plasmon lies under 5 eV.", "At 633 nm, depending on the polarisation, it reflects 53% across c and 61% along c, a contrast of 8 points.", "Between 0.5 and 5 eV, a small sphere of it in water absorbs with its most prominent peak at 1.41 eV, where its cross-section for each volume is 12 μm² per μm³ and ε is −5.0 + 11i for the polarisation that absorbs most. By 5 eV that cross-section has risen further, to 44. The sphere's plasmon needs ε₁ near −3.5 and a small ε₂.", "From 7.47 eV to 8 eV, the highest that is looked at, ε₁ is negative for one polarisation and positive for another, and that is the widest of several such stretches. But to count as hyperbolic it has to be larger in size than ε₂ in both, and no such range is 0.05 eV wide. Within that stretch it comes nearest at 7.80 eV, where ε is 1.0 + 6.5i across c and −1.3 + 7.7i along c."]}, "run_times": {"this_property": ["r²SCAN single point with independent-particle optics (7 atoms, 784 k-points, 90 bands, k·p interpolation between the k-points): 2.0 min on 4 vCPUs (Intel Xeon)."]}}